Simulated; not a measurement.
{"material": "ZrO2 with Al on 12.5% of the cation sites and compensating vacancies on 3.12% of the O sites, with the dopants in quasi-random arrangement 3, stress-free", "series": ["ZrO2 with 4 Al on cation sites and 2 anion vacancies, in a cell of 32 formula units, stress-free: the dopants' arrangement changes", "ZrO2 with 2n Al on cation sites and n anion vacancies, in a cell of 32 formula units, with the dopants in quasi-random arrangement 3, stress-free: the number n changes", "ZrO2 with 4 X on cation sites and 2 anion vacancies, in a cell of 32 formula units, with the dopants in quasi-random arrangement 3, stress-free: the element X changes"], "method": "Plane-wave PAW DFT in our DFT code, with static nuclei, in a neutral periodic cell of 32 formula units, Zr28Al4O62. Structures were searched with the learned potential PET-MAD, which also proposed the steps, and relaxed on r²SCAN+rVV10's forces at the k-point (¼, ¼, ¼). Values in r²SCAN, PBEsol and LDA are each relaxed again in that functional, on its own lattice, and HSE06's are single points on the r²SCAN+rVV10 structures. Energies, gaps and charges are taken on four k-points that include Γ, after a search for lower electronic states, which also tries spin in the main method, and in the others if the gap is narrow. A gap is between the last filled and the first empty level there, a defect's included. The smooth cutoff is centred at 570 eV, or 510 eV in HSE06. The cell's edges are free and its angles held, but for the monoclinic phase's own. The polar phase's long axis is a, its polar and spacer layers alternate along b, and its polar axis is c. Space groups are those of the pure oxides. Each phase was tested for a plateau by relaxing its atoms further, towards 0.001 eV/Å, and then its cell if they moved, and any fall of over 0.5 meV per formula unit was kept. The cations are in one fixed quasi-random arrangement. Coordinations are Hoppe's effective ones, with their weighted bond lengths. PET-MAD tried each compensating vacancy or guest anion on each site in turn, separately in each stress-free phase. With several such vacancies that reaches only a few of their arrangements, so a phase's lowest one may lie several to tens of meV per formula unit under the one that is given. The search for the tetragonal phase leans against forms in which Hf and Zr lose their eighth bond, and of two searches for a sevenfold phase, one that keeps it whole is preferred to one that half collapses. Two cells' levels are lined up by the mean electrostatic potential at their O atoms. There is no vibrational, surface or interface energy.", "known_errors": ["The checks against measurements give mean differences, for r²SCAN+rVV10 unless another method is named. Our marks were set beforehand. A value's is in brackets, and changes between compositions or stresses have to be within 50% of their size, with 80% going the right way.", "The polar phase's lattice constants, against measured ones of HfO2 with Ce, Y or Zr and of ZrO2: 0.6% off on 16 values (mark 1%). This met our marks.", "The HSE06 gap, against a film of Hf0.5Zr0.5O2: 6% too high on 1 value (mark 10%). This met our marks.", "The tetragonal phase's energy over the monoclinic's at 0 K, against the heats of that change in hot HfO2 and ZrO2: 28% too high on 2 values (mark 30%); the change is 98% off. This missed our marks.", "Whether the dopants with which one lab found a high remanent polarisation (Y, La, Sr, Ba, Nd, Sm and Er) favour polar over monoclinic HfO2, at 6.25%, more than those with a low one (Al, Ga, In, Mg, Co and Ni): 42 of 42 pairs go the right way. This met our marks. The order within either group wasn't tested.", "Which way HfO2's phases move with more Y, Sr, Ba, Mg or Ce, against experiment: 5 of 6 go the right way. This met our marks. The wrong one is Mg's.", "Other dopants weren't checked, nor the effects of vacancies or strain.", "VASP's r²SCAN+rVV10 differs by 6% on 23 energies (of 36 meV per formula unit on average).", "In undoped crystals, on 33 energies (of 47 meV per formula unit on average), the differences from the RPA are 6% for r²SCAN+rVV10, 33% for r²SCAN, 13% for PBEsol, 35% for LDA and 50% for HSE06.", "A doped cell's stress-free phases are searched twice, the second time harder. So a lower form may remain.", "Another quasi-random arrangement of the dopants changed 84 energies between phases by 24% on average, and 28 meV per formula unit at most."], "doubts": ["Some of these results are doubtful; see the notes after them."], "energy_over_the_monoclinic_phase_meV_per_formula_unit": {"antipolar orthorhombic (Pbca)": {"r²SCAN+rVV10": 56.3, "r²SCAN": 75.7, "PBEsol": 71.6, "LDA": 58.7, "HSE06": 93.5, "methods_agree_on_the_sign": "yes"}, "tetragonal (P4₂/nmc)": {"r²SCAN+rVV10": -8.8, "r²SCAN": 3.6, "PBEsol": 9.8, "LDA": -8.2, "HSE06": 14.5, "methods_agree_on_the_sign": "no"}}, "lowest_of_these": {"r²SCAN+rVV10": "tetragonal", "r²SCAN": "monoclinic", "PBEsol": "monoclinic", "LDA": "tetragonal", "HSE06": "monoclinic"}, "phases": {"polar orthorhombic (Pca2₁)": {"search": "PET-MAD relaxed 403 starts, of which 57 kept this phase, and r²SCAN+rVV10 refined 2.", "not_found": "In r²SCAN+rVV10 it relaxed to a structure nearer to the tetragonal phase. It ended 0.35 Å rms from the pure tetragonal phase, with 4 atoms over 0.7 Å from its sites, and 18% of the way to the antipolar phase. That end lies at +23.9 meV per formula unit from the monoclinic phase."}, "monoclinic (P2₁/c)": {"search": "PET-MAD relaxed 203 starts, of which 172 kept this phase, and r²SCAN+rVV10 refined 15.", "r²SCAN+rVV10": {"a_b_c_A": [5.282, 5.123, 5.139], "angles_deg": [90.0, 90.0, 99.5], "volume_per_cation_site_A3": 34.29, "by_element": {"Al": {"coordination": 5.1, "bond_A": 1.906, "bader_charge_e": 2.59}, "Zr": {"coordination": 6.5, "bond_A": 2.129, "bader_charge_e": 2.68}, "O": {"coordination": 3.2, "bond_A": 2.095, "bader_charge_e": -1.38}}}, "r²SCAN": {"a_b_c_A": [5.299, 5.138, 5.149], "angles_deg": [90.0, 90.0, 99.6]}, "PBEsol": {"a_b_c_A": [5.268, 5.114, 5.137], "angles_deg": [90.0, 90.0, 99.8]}, "LDA": {"a_b_c_A": [5.22, 5.075, 5.103], "angles_deg": [90.0, 90.0, 99.7]}, "gap_eV": {"r²SCAN+rVV10": 3.97, "r²SCAN": 4.03, "PBEsol": 3.53, "LDA": 3.48, "HSE06": 5.09}, "lowest_sites_found": [{"what": "anion vacancy", "bonded_sites": ["Al", "Al", "Zr"], "nearest_dopant_A": 2.0, "nearest_vacancy_A": 2.8}, {"what": "anion vacancy", "bonded_sites": ["Al", "Zr", "Zr"], "nearest_dopant_A": 2.0, "nearest_vacancy_A": 2.8}]}, "antipolar orthorhombic (Pbca)": {"search": "PET-MAD relaxed 171 starts, of which 169 kept this phase, and r²SCAN+rVV10 refined 14.", "r²SCAN+rVV10": {"a_b_c_A": [5.207, 4.996, 5.05], "volume_per_cation_site_A3": 32.84, "by_element": {"Al": {"coordination": 5.3, "bond_A": 1.926, "bader_charge_e": 2.6}, "Zr": {"coordination": 6.6, "bond_A": 2.135, "bader_charge_e": 2.68}, "O": {"coordination": 3.3, "bond_A": 2.102, "bader_charge_e": -1.38}}}, "r²SCAN": {"a_b_c_A": [5.217, 5.01, 5.065]}, "PBEsol": {"a_b_c_A": [5.197, 4.987, 5.04]}, "LDA": {"a_b_c_A": [5.158, 4.951, 4.999]}, "gap_eV": {"r²SCAN+rVV10": 4.06, "r²SCAN": 4.08, "PBEsol": 3.61, "LDA": 3.6, "HSE06": 5.16}, "lowest_sites_found": [{"what": "anion vacancy", "bonded_sites": ["Al", "Zr", "Zr"], "nearest_dopant_A": 2.2, "nearest_vacancy_A": 2.9}, {"what": "anion vacancy", "bonded_sites": ["Al", "Al", "Zr", "Zr"], "nearest_dopant_A": 2.2, "nearest_vacancy_A": 2.9}]}, "tetragonal (P4₂/nmc)": {"search": "PET-MAD relaxed 179 starts, of which 179 kept this phase, and r²SCAN+rVV10 refined 11.", "r²SCAN+rVV10": {"a_b_c_A": [5.192, 5.058, 5.077], "volume_per_cation_site_A3": 33.34, "by_element": {"Al": {"coordination": 4.6, "bond_A": 1.84, "bader_charge_e": 2.58}, "Zr": {"coordination": 6.5, "bond_A": 2.142, "bader_charge_e": 2.69}, "O": {"coordination": 3.1, "bond_A": 2.091, "bader_charge_e": -1.38}}, "rms_shift_from_the_pure_phase_A": 0.38, "share_of_Hf_and_Zr_with_eight_bonds_of_those_that_vacancies_allow": 0.57}, "r²SCAN": {"a_b_c_A": [5.212, 5.069, 5.09]}, "PBEsol": {"a_b_c_A": [5.176, 5.05, 5.069]}, "LDA": {"a_b_c_A": [5.124, 5.013, 5.031]}, "gap_eV": {"r²SCAN+rVV10": 4.32, "r²SCAN": 4.34, "PBEsol": 3.82, "LDA": 3.81, "HSE06": 5.45}, "lowest_sites_found": [{"what": "anion vacancy", "bonded_sites": ["Al", "Al", "Zr", "Zr"], "nearest_dopant_A": 2.1, "nearest_vacancy_A": 6.3}, {"what": "anion vacancy", "bonded_sites": ["Al", "Zr", "Zr", "Zr"], "nearest_dopant_A": 2.1, "nearest_vacancy_A": 6.3}]}, "non-polar orthorhombic (Pbcn)": {"search": "PET-MAD relaxed 387 starts, of which 0 kept this phase, and r²SCAN+rVV10 refined 2.", "not_found": "In r²SCAN+rVV10 it relaxed to a structure nearer to the tetragonal phase. It ended 0.36 Å rms from the pure tetragonal phase, with 1 atom over 0.7 Å from its sites, and 18% of the way to the monoclinic phase. That end lies at +16.7 meV per formula unit from the monoclinic phase."}}, "r²SCAN+rVV10_structure_of_the_polar_start's_end": {"cell_A": [[10.423, 0.0, 0.0], [0.0, 10.123, 0.0], [0.0, 0.0, 10.164]], "fractional_positions": {"Al": "0.0184 0.9819 0.0023; 0.3052 0.2317 0.5664; 0.2536 0.5425 0.2781; 0.7459 0.9912 0.7507", "Zr": "0.9950 0.9845 0.5171; 0.9675 0.2140 0.2539; 0.9991 0.2316 0.7520; 0.9804 0.4943 0.9927; 0.9880 0.5020 0.5250; 0.0064 0.7432 0.2614; 0.0016 0.7590 0.7730; 0.2343 0.0094 0.2813; 0.2462 0.0092 0.7743; 0.2591 0.2660 0.0423; 0.2369 0.5101 0.7757; 0.2618 0.7583 0.0212; 0.2641 0.7370 0.5168; 0.4890 0.0174 0.0326; 0.4973 0.9993 0.5217; 0.4747 0.2711 0.2977; 0.4883 0.2661 0.7982; 0.5225 0.5148 0.0260; 0.5201 0.5096 0.5122; 0.5006 0.7643 0.2724; 0.4932 0.7575 0.7669; 0.7542 0.9742 0.2382; 0.7559 0.2144 0.9899; 0.7387 0.2314 0.5169; 0.7654 0.4905 0.2613; 0.7440 0.4859 0.7619; 0.7465 0.7593 0.9894; 0.7506 0.7533 0.5128", "O": "0.1379 0.1656 0.1573; 0.0754 0.0975 0.3773; 0.1664 0.1513 0.6455; 0.0834 0.1107 0.8905; 0.0807 0.4054 0.6748; 0.1418 0.3867 0.9399; 0.1770 0.6540 0.1692; 0.1311 0.5742 0.4021; 0.1488 0.6490 0.6547; 0.0990 0.6309 0.9036; 0.0898 0.8988 0.1467; 0.1423 0.8496 0.3985; 0.0939 0.9011 0.6633; 0.1549 0.8784 0.9021; 0.3914 0.1427 0.1651; 0.3253 0.1217 0.4228; 0.4129 0.1222 0.6630; 0.3414 0.1321 0.9142; 0.2994 0.3917 0.2051; 0.3915 0.3588 0.4599; 0.3261 0.3510 0.7015; 0.4010 0.3802 0.9418; 0.4229 0.6481 0.1293; 0.3720 0.6214 0.3810; 0.3963 0.6117 0.6389; 0.3515 0.6357 0.8866; 0.3490 0.8956 0.1468; 0.3892 0.8759 0.3937; 0.3425 0.8724 0.6481; 0.4064 0.8854 0.8960; 0.6481 0.1136 0.1351; 0.5762 0.1445 0.4074; 0.6615 0.0846 0.6303; 0.5901 0.1268 0.8971; 0.5757 0.3887 0.1732; 0.6570 0.3848 0.4049; 0.5916 0.3619 0.6543; 0.6472 0.3745 0.9046; 0.6894 0.6037 0.1155; 0.6156 0.6344 0.3768; 0.6571 0.6062 0.6272; 0.6056 0.6298 0.8794; 0.6044 0.8643 0.1171; 0.6414 0.8881 0.3763; 0.5819 0.8367 0.6057; 0.6585 0.8760 0.8497; 0.8968 0.0817 0.1004; 0.8218 0.1258 0.3563; 0.9130 0.1467 0.5949; 0.8322 0.1171 0.8358; 0.8501 0.3430 0.1294; 0.9323 0.3695 0.3758; 0.8371 0.3824 0.6208; 0.8900 0.3585 0.8757; 0.9426 0.5727 0.1665; 0.8604 0.6192 0.3938; 0.8984 0.6410 0.6405; 0.8538 0.6147 0.8889; 0.8454 0.8156 0.1584; 0.8918 0.8686 0.3936; 0.8432 0.8864 0.6481; 0.9100 0.8682 0.9171"}}, "notes_on_the_results": {"doubts": ["The cell that is listed as tetragonal is so only on average. It has distorted with the cell's own period, and only 57% of the Hf and Zr that could have eight bonds keep them. An undistorted tetragonal phase would lie higher."]}, "run_times": ["one phase's search with PET-MAD, and its r²SCAN+rVV10 relaxations in our DFT code, 9 runs (94 atoms): 697 to 5,703 s each on 8 vCPUs (AMD EPYC, AMD EPYC 9755, Intel Xeon, Intel Xeon 6975P-C).", "one phase's search with PET-MAD, and its r²SCAN+rVV10 relaxations in our DFT code (94 atoms): 1,143 s on 4 vCPUs (AMD EPYC).", "tighter r²SCAN+rVV10 relaxations of the phases in our DFT code, 3 runs (94 atoms): 58 to 95 s each on 8 vCPUs (AMD EPYC 9755, Intel Xeon Platinum 8488C).", "r²SCAN+rVV10 single points in our DFT code, with a search for lower electronic states and Bader charges (94 atoms): 755 s on 8 vCPUs (AMD EPYC 9755).", "the phases, bands and saddle relaxed again in r²SCAN, in our DFT code, with steps from PET-MAD (94 atoms): 137 s on 8 vCPUs (AMD EPYC 9755).", "tighter r²SCAN relaxations of the phases in our DFT code (94 atoms): 149 s on 8 vCPUs (AMD EPYC 9755).", "r²SCAN single points in our DFT code, with a search for lower electronic states (94 atoms): 302 s on 8 vCPUs (AMD EPYC 9755).", "the phases, bands and saddle relaxed again in PBEsol, in our DFT code, with steps from PET-MAD (94 atoms): 132 s on 8 vCPUs (AMD EPYC 9755).", "tighter PBEsol relaxations of the phases in our DFT code (94 atoms): 148 s on 8 vCPUs (Intel Xeon 6975P-C).", "PBEsol single points in our DFT code, with a search for lower electronic states (94 atoms): 61 s on 8 vCPUs (AMD EPYC 9755).", "the phases, bands and saddle relaxed again in LDA, in our DFT code, with steps from PET-MAD (94 atoms): 187 s on 8 vCPUs (Intel Xeon 6975P-C).", "tighter LDA relaxations of the phases in our DFT code (94 atoms): 102 s on 8 vCPUs (AMD EPYC 9755).", "LDA single points in our DFT code, with a search for lower electronic states (94 atoms): 53 s on 8 vCPUs (AMD EPYC 9755).", "HSE06 single points in our DFT code, with a search for lower electronic states (94 atoms): 23 s on one H100."]}